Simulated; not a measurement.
{"formula": "C15H15NO8", "space_group": "P-1", "property": "point defect", "of": {"defect": "Cl on O's site", "site": ["O", "2i", 0.2399, 0.1785, 0.4592]}, "method": {"name": "HSE06 supercell at one k-point, with the atoms held where r²SCAN+rVV10 left them after a search in PBEsol, and corrected for its size", "program": "VASP 6.6.1, with our DFT code for the band gap and the permittivities, and pydefect 0.10.1 for the correction"}, "notes": ["Only the nearest neighbours are listed, so longer bonds may be left out.", "The remaining notes are on the crystal's structure and ground state.", "In a crystal of molecules, the gap in r²SCAN+rVV10 was typically 35 to 45% narrower than by G₀W₀ in our tests."], "caution": "Some of these results are doubtful; see the notes after them.", "structure": {"cell": {"a": 7.743, "b": 7.926, "c": 13.184, "alpha": 75.27, "beta": 75.21, "gamma": 70.94}, "sites": [["C", "2i", 0.0392, 0.0692, 0.2931], ["C", "2i", 0.0874, 0.9782, 0.1975], ["C", "2i", 0.1071, 0.752, 0.888], ["C", "2i", 0.1365, 0.6329, 0.9923], ["C", "2i", 0.144, 0.5341, 0.656], ["C", "2i", 0.1679, 0.8227, 0.6895], ["C", "2i", 0.171, 0.4119, 0.5912], ["C", "2i", 0.2009, 0.6928, 0.6156], ["C", "2i", 0.2184, 0.7198, 0.7949], ["C", "2i", 0.2546, 0.4504, 0.4848], ["C", "2i", 0.2828, 0.7288, 0.5079], ["C", "2i", 0.2948, 0.8836, 0.1625], ["C", "2i", 0.31, 0.6078, 0.4416], ["C", "2i", 0.3314, 0.3818, 0.0843], ["C", "2i", 0.3964, 0.1269, 0.8454], ["H", "2i", 0.0203, 0.7892, 0.1594], ["H", "2i", 0.0704, 0.9664, 0.3637], ["H", "2i", 0.0786, 0.5055, 0.7394], ["H", "2i", 0.1262, 0.1598, 0.2794], ["H", "2i", 0.1284, 0.2889, 0.6227], ["H", "2i", 0.2239, 0.3116, 0.1141], ["H", "2i", 0.253, 0.9169, 0.6521], ["H", "2i", 0.3259, 0.8522, 0.4758], ["H", "2i", 0.3444, 0.6086, 0.7965], ["H", "2i", 0.3328, 0.4572, 0.1422], ["H", "2i", 0.3252, 0.0688, 0.8082], ["H", "2i", 0.3762, 0.6321, 0.3585], ["H", "2i", 0.356, 0.2746, 0.8244], ["H", "2i", 0.3665, 0.0867, 0.9321], ["H", "2i", 0.4665, 0.2875, 0.0635], ["O", "2i", 0.0198, 0.649, 0.0742], ["O", "2i", 0.0164, 0.1422, 0.7825], ["O", "2i", 0.0535, 0.111, 0.101], ["O", "2i", 0.2399, 0.1785, 0.4592], ["O", "2i", 0.2967, 0.5052, 0.9857], ["O", "2i", 0.3447, 0.7684, 0.108], ["O", "2i", 0.3636, 0.3502, 0.3243], ["O", "2i", 0.4069, 0.9457, 0.1948], ["N", "2i", 0.288, 0.3178, 0.4182]], "relaxed_in": "r²SCAN+rVV10", "starting_structure": "a measured one from the Crystallography Open Database"}, "values": {"host_band_gap_eV": 3.27, "stable_charges": [1, 0, -1], "transition_levels": [{"charges": "+1/0", "above_valence_band_eV": 0.47, "below_conduction_band_eV": 2.8}, {"charges": "0/-1", "above_valence_band_eV": 2.5, "below_conduction_band_eV": 0.77}]}, "ground_state": {"method": "r²SCAN+rVV10", "program": "our DFT code", "energy_above_hull_meV_per_atom": 325, "magnetic_order": "none"}, "notes_on_the_results": {"notes": ["Charges from +1 to −1 were calculated, in a supercell of 156 atoms whose images lie 9.1 Å apart. There, at one mean-value k-point, away from Γ, VASP relaxed 13 defect structures with PBEsol, and then, with r²SCAN+rVV10, the best at each charge that the defect held. A relaxation stops, often at its first step in the second functional, once it is predicted to gain under 4 meV more in the first or 8 meV in the second, and that gain is counted. One that runs out of steps may have up to 50 meV left. The size correction (after Kumagai and Oba) uses a static permittivity of 2.9 to 3.7 by axis. Of two sites it is on the one that is lowest at a charge of +1, by 0.39 eV in PBEsol. Its other charges were started only there, and on another site its levels may differ. Of the eight sites that O has, only three were calculated.", "VASP then ran HSE06 on three of the defect's structures and on the perfect cell, with the atoms held. Those are the states that were stable in r²SCAN or might become so, and the hybrid hasn't tested any other charge. The valence-band top is the perfect cell's highest level, moved by r²SCAN's step from its k-point to the true top, and the gap of 3.3 eV is HSE06's by our DFT code.", "As the Fermi level rises through the gap, the defect's charge goes from +1 to 0, then −1. (+1/0) lies 0.47 eV above the valence-band top and 2.80 eV below the conduction-band bottom. (0/−1) lies 2.50 eV above the valence-band top and 0.77 eV below the conduction-band bottom.", "Counting from the valence-band top, the study from r²SCAN+rVV10's energies, in the same gap, has (+1/0) at 0.59 eV; (0/−1) at 2.41 eV.", "At a charge of +1, it has 1 N at 1.77 Å, where O had 1 N at 1.23 Å. At a charge of 0, with one unpaired electron and 68% of the atoms' spin on one O and one N, it has 1 N at 1.86 Å, where O had 1 N at 1.23 Å, and lies 0.4 Å off the site. At a charge of −1, it has 4 H at 2.24 to 2.58 Å, where O had 1 N at 1.23 Å and 1 H at 2.42 Å (of which 1 N is now 2.75 Å away), and lies 1.5 Å off the site, and one O atom has moved 0.7 Å away from the defect's site.", "At a charge of +1, HSE06 leaves a force of 0.8 eV/Å, net of any in the perfect cell, on an atom, so that state might gain up to some tenths of an eV by relaxing.", "It didn't settle on every site, so a lower one may have been missed.", "In the study in r²SCAN, the last hole at a charge of +1 is bound hardly more deeply, if at all, than one that traps itself in the perfect crystal, which gains 0.49 eV with its self-interaction avoided. So it may belong or pass to the host, and that charge may not be stable. HSE06 often makes so wide a gap too narrow, by a few tenths of an eV or, in the widest, by over 2 eV, so levels may lie further from one edge or both than is given, and one just inside the true gap may be missed."], "on_the_method": {"known_error": "Twenty donors' levels were 0.13 eV from measured ones on average, but the eight deeper than 0.1 eV were 0.3 off and the worst 1.2."}}, "run_times": {"this_property": ["Our DFT code, r²SCAN single point, 2 runs (78 atoms): 13 s (18 k-points) and 26 s (75 k-points) on 16 vCPUs.", "Our DFT code, r²SCAN single point with band energies, 3 runs (78 atoms): from 31 s (18 k-points, bands at 60 k-points) to 48 s (18 k-points, bands at 96 k-points) on 16 vCPUs (Intel Xeon), summing to 2.0 min.", "Our DFT code, HSE06 single point with band energies (78 atoms, 12 k-points, bands at 3 k-points): 6.3 min on 32 vCPUs (Intel Xeon).", "Our DFT code, r²SCAN DFPT Γ-point phonons, permittivity and Born charges with their ground state (78 atoms, 24 k-points, further k-points of its own for the field's response): 11 min on 16 vCPUs (Intel Xeon).", "pydefect, finite-size charge corrections, 13 runs: 2 to 4 s each on 4 vCPUs, summing to 31 s.", "Its runs, timed or not, include those on the perfect crystal, and the semilocal search for the defect's structures."]}}